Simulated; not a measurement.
{"formula": "Na2ZrGeSe4", "space_group": "P2/m", "property": "spin–orbit splittings at the band edges", "method": {"name": "r²SCAN with spin–orbit coupling", "program": "dft", "known_error": "In our tests on 11 semiconductors with no atom heavier than tellurium, r²SCAN's split-off energies were typically 5% under the measured ones (in Carrier and Wei, arXiv:cond-mat/0403409), while its gaps are usually too narrow, and its spin splittings have had only one test against measurement (Sakano et al., arXiv:1205.3005)."}, "notes": ["The bands, and so the gap, were made self-consistent with spin–orbit coupling, with no atom moved.", "The crystal has an inversion, which with time reversal keeps every level twofold, so no band's spins are split.", "Coordinates of k are in the reciprocal axes of the conventional cell."], "caution": "The crystal's structure or ground state is in some doubt; see the notes after the results.", "values": {"r²SCAN_gap_without_the_coupling_eV": 0.38, "r²SCAN_gap_with_the_coupling_eV": 0.37, "valence_top_at": "zone-boundary point k = (0.5, 0, 0)", "conduction_bottom_at": "Γ", "valence_spin_splitting_meV": 0, "valence_spin_splitting_coefficient_α_eV_Å": 0, "conduction_spin_splitting_meV": 0, "conduction_spin_splitting_coefficient_α_eV_Å": 0}, "structure": {"cell": {"a": 6.979, "b": 3.965, "c": 7.163, "beta": 107.91}, "sites": [["Na", "1a", 0, 0, 0], ["Na", "1e", 0.5, 0.5, 0], ["Zr", "1f", 0, 0.5, 0.5], ["Ge", "1g", 0.5, 0, 0.5], ["Se", "2m", 0.2338, 0, 0.7191], ["Se", "2n", 0.2487, 0.5, 0.2797]], "relaxed_in": "r²SCAN", "starting_structure": "a calculated one from the Alexandria database"}, "ground_state": {"method": "r²SCAN", "program": "dft", "energy_above_hull_meV_per_atom": 35, "magnetic_order": "none"}, "notes_on_the_results": {"notes": ["Without the coupling, neither edge is a threefold level that lies clear of the other bands, so no split-off energy is given.", "The remaining notes are on the crystal's structure and ground state.", "In r²SCAN, a gap as narrow as this crystal's is often half the real one, or less."]}, "run_times": {"this_property": ["r²SCAN+SOC single point with band energies (8 atoms, 80 k-points, with a search for the band edges over many further k-points): 11 s on 16 vCPUs (Intel Xeon)."]}}